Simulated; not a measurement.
{"formula": "MnAgAu2", "space_group": "I-4m2", "property": "electric field gradients and quadrupole couplings", "method": {"name": "r²SCAN", "program": "dft", "known_error": "These runs use the DFT code's usual PAW data, as the ground state did."}, "notes": ["The gradients are for atoms at rest. Vzz is the tensor's principal value of largest size. A coupling is the size of eQVzz/h, for the isotope's tabulated quadrupole moment Q (Stone, IAEA, INDC(NDS)-0833, 2021). A site's number counts its element's sites in the structure's order.", "Spin–orbit coupling is left out, which can move the gradients at and beside Au. In our tests it moved some heavy elements' by next to nothing, and Bi's in Bi₂Se₃ by over half.", "The remaining notes are on the crystal's structure and ground state.", "A non-collinear magnetic order, of which none was calculated, may be lower.", "r²SCAN can give a metal moments that are too large, or that the real one lacks, and can choose the wrong order."], "caution": "Some of these results are doubtful; see the notes after them.", "values": {"sites": {"Mn": {"Vzz_1e21_V_per_m2": 0.63, "asymmetry": 0.01, "isotope": "55Mn", "quadrupole_coupling_size_MHz": 5.06, "highest_NQR_line_MHz": 1.52}, "Ag": {"Vzz_1e21_V_per_m2": 1.95, "asymmetry": 0.02}, "Au1": {"Vzz_1e21_V_per_m2": -7.38, "asymmetry": 0.4, "isotope": "197Au", "quadrupole_coupling_size_MHz": 97.6, "highest_NQR_line_MHz": 50.0}, "Au2": {"Vzz_1e21_V_per_m2": -4.77, "asymmetry": 0.2, "isotope": "197Au", "quadrupole_coupling_size_MHz": 63.1, "highest_NQR_line_MHz": 31.7}}}, "structure": {"cell": {"a": 4.04, "c": 8.292}, "sites": [["Mn", "2a", 0, 0, 0], ["Ag", "2c", 0, 0.5, 0.25], ["Au", "2b", 0, 0, 0.5], ["Au", "2d", 0, 0.5, 0.75]], "relaxed_in": "r²SCAN", "starting_structure": "a calculated one from the Alexandria database"}, "ground_state": {"method": "r²SCAN", "program": "dft", "energy_above_hull_meV_per_atom": 48, "magnetic_order": "antiferromagnetic"}, "notes_on_the_results": {"notes": ["By Löwdin's projections in the DFT code, Au1's d orbitals hold 9.76 electrons, and dxy + dx²−y² − (dxz + dyz)/2 − dz² is −0.01, with z along the axis of Vzz; Au2's d orbitals hold 9.75 electrons, and dxy + dx²−y² − (dxz + dyz)/2 − dz² is +0.01, with z along the axis of Vzz. These counts move charge from anions to cations, so they compare only between sites with like neighbours, and to about 0.03 electron. A positive imbalance makes Vzz more positive, but uneven p orbitals, which aren't counted, often outweigh it.", "The gradient at Au1 and Au2 is less sure than the known error says. Those of linear gold(I) were 11 to 38% too small, and those of square-planar gold(III) up to 1.9 mm/s off, most of all where the measured one is near zero.", "At Mn and Ag, a coarser mesh of k-points may change the gradient by up to a quarter, or by 0.04 × 10²¹ V/m² where it is small.", "The gradients are those of the magnetic state, whose order, uneven filling of the orbitals or slight distortion can give a site a gradient or an asymmetry that the structure's symmetry forbids. Where it makes a site's atoms differ, the largest is given. Vzz runs from −7.38 to −7.06 at Au1, from −4.77 to −2.85 at Au2, from +0.57 to +0.63 at Mn and from +1.08 to +1.95 at Ag. An NQR line leaves out the hyperfine field of that order, which would split it.", "The remaining notes are on the crystal's structure and ground state.", "In its magnetic order, a distortion strains the crystal by up to 0.3%, which is averaged out in the structure that is given."]}, "run_times": {"this_property": ["r²SCAN single point with electric field gradients (16 atoms, 768 k-points, spin-polarised): 7.3 min on 16 vCPUs (Intel Xeon).", "r²SCAN single point with electric field gradients on a coarser k-mesh as a check (16 atoms, 400 k-points, spin-polarised): 64 s on 16 vCPUs (Intel Xeon).", "r²SCAN single point (16 atoms, 1,152 k-points, spin-polarised): 11 min on 16 vCPUs (AMD EPYC).", "Together these used 5.3 vCPU-hours."]}}